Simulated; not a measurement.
{"formula": "V3AsTe3", "space_group": "P6_3/m", "property": "surface energy and band edges", "of": {"face": "(2 1 -3 1)", "termination": "V, with Te at 0.52 Å beneath it as cut"}, "method": {"name": "r²SCAN on a slab, with HSE06 for the band edges that are marked so", "program": "dft", "known_error": "Magnets with a gap are untested, and on ten faces of other crystals ionisation energies were on average 0.8 eV too low in r²SCAN and 0.4 eV off in HSE06, and up to 1.7 and 1.1 too low."}, "notes": ["Those differ slightly, which adds to the error of any difference between the runs, and can by itself fail a check.", "The slab was started in the crystal's magnetic order, and no other was tried at the face.", "The moments are sizes, for each element's outermost atoms, however deep those lie. Each is within a sphere whose radius is about 0.4 of its atom's shortest bond, so a change in that bond at the face changes the value by that alone.", "The cut isn't flat, but goes round some atoms.", "The cut breaks 7.3 V–Te (2.74 to 2.78 Å), 4.4 V–As (2.55 Å) and 2.9 V–V (2.96 Å) bonds per nm², for the two new faces together.", "The slab's atoms weren't shaken in DFT, so any distortion that orders the orbitals at the face may have been missed. In our tests with a U on six faces whose ions have a choice of orbitals, shaking lowered two surface energies, by 12 and 23%.", "The slab is bare and stoichiometric. A learned potential (PET-OMat) chose its cut and starting positions, from which r²SCAN relaxed it, with its middle held. A reconstruction may have been missed.", "The values leave out spin–orbit coupling.", "The remaining notes are on the crystal's structure and ground state.", "r²SCAN can choose the wrong magnetic order, or give one to a crystal that really has none."], "caution": "Some of these results are doubtful; see the notes after them.", "structure": {"cell": {"a": 10.205, "c": 3.775}, "sites": [["V", "6h", 0.5073, 0.1584, 0.25], ["As", "2c", "1/3", "2/3", 0.25], ["Te", "6h", 0.3436, 0.3097, 0.25]], "relaxed_in": "r²SCAN", "starting_structure": "a calculated one, made by putting other elements into a structure from the Materials Project or the Crystallography Open Database and relaxing it with the learned potential PET-OMat", "slab": {"atoms": 98, "thickness_A": 17.5, "surface_cell": {"a": 10.88, "b": 12.69, "gamma": 80.2}}}, "values": {"surface_energy_J_per_m2": 0.62, "ionisation_energy_eV": 4.96, "electron_affinity_eV": 4.64, "ionisation_energy_hse06_eV": 5.04, "electron_affinity_hse06_eV": 4.87, "gap_at_face_eV": 0.32, "tensile_surface_stress_averaged_over_directions_N_per_m": 0.1, "outer_atoms_move_out_from_slab_middle_A": {"V": -1.88}, "moment_within_spheres_of_topmost_atoms_μB": {"V": 0.73}, "their_moment_within_spheres_in_the_crystal_μB": {"V": 1.66}}, "ground_state": {"method": "r²SCAN", "program": "dft", "energy_above_hull_meV_per_atom": 38, "magnetic_order": "antiferromagnetic"}, "notes_on_the_results": {"notes": ["Relaxing forms new V–Te bonds of 2.63 Å in place of severed ones.", "It moves V atoms by up to 1.9 Å, so the values are of a face that has rearranged, and may no longer end as it was cut.", "The remaining notes are on the crystal's structure and ground state.", "Without a U, the gap in r²SCAN of a compound with moments on an open d shell can be several times too narrow."]}, "run_times": {"this_property": ["The learned potential PET-OMat, first guess at the structure, which DFT may not use (14 atoms): 8 s on 4 vCPUs (Intel Xeon).", "The learned potential PET-OMat, screening and relaxations of candidate slabs, 3 runs (at most 96 atoms): from 2.5 min (1 face) to 9.4 min (13 faces) on 16 vCPUs (AMD EPYC), summing to 15 min.", "r²SCAN relaxation in a fixed cell, 11 runs (spin-polarised, cell with vacuum): from 1.9 min (28 atoms, 18 k-points, 7 steps) to 7.7 min (70 atoms, 6 k-points, 8 steps) on 16 vCPUs, summing to 48 min.", "r²SCAN single point (70 atoms, 9 k-points, spin-polarised, cell with vacuum): 9 s on one H100 GPU.", "r²SCAN single point, 2 runs (14 atoms, spin-polarised): 2.6 min (126 k-points) and 7.1 min (720 k-points) on 4 vCPUs (Intel Xeon 6975P-C).", "r²SCAN single point, 12 runs (spin-polarised): from 25 s (28 atoms, 12 k-points, cell with vacuum) to 21 min (56 atoms, 60 k-points, cell with vacuum) on 16 vCPUs, summing to 63 min.", "r²SCAN single point with band energies (98 atoms, 9 k-points, bands at 14 k-points, spin-polarised, cell with vacuum): 32 min on 16 vCPUs (Intel Xeon).", "r²SCAN single point with band energies, 2 runs (14 atoms, bands at 1 k-point, spin-polarised): 25 s (24 k-points) and 58 s (72 k-points) on 4 vCPUs (Intel Xeon).", "HSE06 single point with band energies, 2 runs (14 atoms, 24 k-points, bands at 2 k-points, spin-polarised): 3.2 to 5.4 min each on 16 vCPUs (Intel Xeon).", "PBEsol+U single point, 5 runs (14 atoms, 16 k-points, spin-polarised): 26 to 32 s each on 4 vCPUs (AMD EPYC), summing to 2.5 min.", "PBEsol+U search for the lowest filling of the orbitals (14 atoms, 16 k-points, spin-polarised, light settings): 5.8 min on 4 vCPUs (AMD EPYC).", "PBEsol+U single point (14 atoms, 16 k-points, spin-polarised): 47 s on 4 vCPUs (AMD EPYC).", "HSE06 single point, 2 runs (spin-polarised, cell with vacuum): 12 min (42 atoms, 12 k-points) and 19 min (70 atoms, 4 k-points) on 32 vCPUs.", "HSE06 single point, 2 runs (12 k-points, spin-polarised, cell with vacuum): 5.4 min (28 atoms) and 28 min (42 atoms) on 16 vCPUs.", "Together these used 71 vCPU-hours and 9 s of an H100.", "These runs were for 4 cuts of its faces together."]}}